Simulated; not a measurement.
{"formula": "MgHf2Cu2", "space_group": "P4/mbm", "property": "Bader charges", "method": {"name": "r²SCAN, with Bader's analysis of the density", "program": "our DFT code", "known_error": "In our tests on over 100 crystals, our DFT code's and VASP's mean charges of an element differed by 0.01 e in the median, and by about 0.3 e at most, in perchlorates, where our DFT code's match a calculation with all the electrons."}, "notes": ["A Bader charge is not an oxidation state: in a salt it's usually smaller, and in an alloy it also counts how the atoms share the space.", "Our own script averages the atoms' charges, and gives any maximum of the density on a bond between two like atoms of a non-metal or metalloid to those atoms.", "Electrons between the atoms, as in an electride, count as an atom's unless the density has a maximum there.", "The values leave out spin–orbit coupling."], "values": {"mean_charges_e": {"Mg": 1.49, "Hf": 1.21, "Cu": -1.95}, "mean_basin_volumes_Å3": {"Mg": 6.4, "Hf": 17.8, "Cu": 22.8}}, "structure": {"cell": {"a": 7.17, "c": 3.409}, "sites": [["Mg", "2a", 0, 0, 0], ["Hf", "4h", 0.1673, 0.6673, 0.5], ["Cu", "4g", 0.3743, 0.8743, 0]], "relaxed_in": "r²SCAN", "starting_structure": "a calculated one from the Alexandria database"}, "ground_state": {"method": "r²SCAN", "program": "our DFT code", "energy_above_hull_meV_per_atom": 37, "magnetic_order": "none"}, "run_times": {"this_property": ["Our DFT code, r²SCAN single point with Bader charges (10 atoms, 500 k-points): 52 s on 4 vCPUs (Intel Xeon)."]}}